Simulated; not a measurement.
{"formula": "NiCu3Au4", "space_group": "Pmmm", "property": "plasma frequency and Fermi velocity", "method": {"name": "r²SCAN", "program": "The DFT code and BoltzTraP2 26.3.1", "known_error": "In our tests on 28 metals, its plasma frequencies missed the measured ones by 13% in the median and were mostly too high, most of all in the magnets Fe and FeSn, at 1.7 and 2.6 times the measured."}, "notes": ["BoltzTraP2 interpolated the bands from 2016 irreducible k-points. The sums over the Fermi surface are at 300 K, without spin–orbit coupling. The plasma frequency is Drude's, unscreened. All electrons are taken to have one mean free path λ, which isn't calculated. Correlations that make electrons heavier are left out."], "values": {"plasma_frequency_eV": 6.59, "rms_fermi_velocity_1e5_m_per_s": 7.86, "resistivity_times_mean_free_path_1e-16_ohm_m2": 9.42, "lowest_plasma_frequency_eV": 6.49, "highest_plasma_frequency_eV": 6.72, "resistivity_times_mean_free_path_along_best_axis_1e-16_ohm_m2": 9.09, "resistivity_times_mean_free_path_along_worst_axis_1e-16_ohm_m2": 9.65}, "structure": {"cell": {"a": 3.405, "b": 4.105, "c": 8.214}, "sites": [["Ni", "1a", 0, 0, 0], ["Cu", "1c", 0, 0, 0.5], ["Cu", "2r", 0, 0.5, 0.247], ["Au", "1f", 0.5, 0.5, 0], ["Au", "1h", 0.5, 0.5, 0.5], ["Au", "2s", 0.5, 0, 0.2481]], "relaxed_in": "r²SCAN", "starting_structure": "a calculated one from the Alexandria database"}, "ground_state": {"method": "r²SCAN", "program": "dft", "energy_above_hull_meV_per_atom": 36, "magnetic_order": "none"}, "notes_on_the_results": {"notes": ["The plasma frequency is 6.72 eV along b, 6.56 along a and 6.49 along c, with a root mean square of 6.59. On their own k-mesh, these sums have 0.39 states per eV and atom at the Fermi level.", "The resistivity times λ is 9.09 × 10⁻¹⁶ Ω m² along b, 9.53 along a and 9.65 along c, with a harmonic mean of 9.42."]}, "run_times": {"this_property": ["r²SCAN single point with band energies (8 atoms, 360 k-points, bands at 130 k-points): 25 s on 4 vCPUs (AMD EPYC).", "r²SCAN single point with band energies, 7 runs (8 atoms, 360 k-points): from 11 s (bands at 304 k-points) to 20 s (bands at 320 k-points) on 16 vCPUs (AMD EPYC), summing to 1.9 min.", "BoltzTraP2, band interpolation and Boltzmann transport, 4 runs (8 atoms, 6 bands): from 16 s (130 irreducible k-points) to 36 s (2,016 irreducible k-points) on 4 vCPUs (AMD EPYC), summing to 88 s.", "Together these used 38 vCPU-minutes."]}}